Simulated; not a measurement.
{"formula": "ZnGaAlSe4", "space_group": "I-4", "property": "lattice thermal conductivity", "of": {"temperature_K": 300}, "method": {"name": "the phonons' Boltzmann equation with three-phonon, four-phonon and isotope scattering, and wave-like tunnelling between branches, on forces from r²SCAN", "program": "The DFT code, phono3py 4.13 and FourPhonon 1.3, with our own scripts for the force constants", "known_error": "In our test of r²SCAN near 300 K on 44 crystals that are bonded in three dimensions, it lay typically 13% above single crystals' measured values and 50% above polycrystals', and one in ten was off by a factor of 2."}, "notes": ["Ga and Al are ordered here on sites with like surroundings, over which a real sample may mix them at random. The conductivity is the ordered model's. Scattering by disorder is left out, so the disordered alloy's may be several times lower, above all where it mixes unlike masses.", "The conductivity is a mean over directions, for the perfect lattice as it is at 0 K, whether or not that survives to this temperature.", "The force constants were fitted to the forces in 206 randomly displaced supercells, with Born charges found by perturbation theory with r²SCAN.", "The strongest bonds set the cubic forces' share, which says little of a loosely held atom.", "The carriers' medians are weighted by the heat that each mode carries, and that of the free path needn't be the product of the other two. These medians follow whichever modes still carry the heat, so more scattering can raise them.", "Branches are counted from the lowest at each wavevector.", "The phonons' mesh has 1,694 wavevectors, and a listed mode's share of the heat is that of all its equivalent wavevectors together. The modes nearest Γ also stand for the longer waves that the mesh misses, so their shares, and those of the lowest frequencies, depend on the mesh.", "Tunnelling between branches is in the conductivity, and is left out of the shares of the heat and of the medians.", "The grains' walls are taken to scatter every phonon. The values by axis within one grain include tunnelling.", "Wavevectors q are in the reciprocal axes of the conventional cell.", "The remaining notes are on the crystal's structure and ground state.", "The gap in r²SCAN is typically 20 to 30% too narrow, by our tests."], "values": {"conductivity_W_per_m_K": 9.5, "conductivity_by_axis_W_per_m_K": {"a": 8.8, "b": 8.8, "c": 11}, "isotopically_pure_conductivity_W_per_m_K": 9.8, "conductivity_in_100_nm_grains_W_per_m_K": 4.4, "conductivity_by_axis_within_one_100_nm_grain_W_per_m_K": {"a": 4.1, "b": 4.1, "c": 4.9}, "frequency_below_which_heat_is_carried_in_100_nm_grains_cm-1": {"50%": 53, "90%": 95}, "percent_of_heat_by_the_lowest_three_branches_in_100_nm_grains": 81, "lattice_thermal_diffusivity_mm2_per_s": 6.0, "isochoric_heat_capacity_MJ_per_m3_K": 1.59, "heat_carriers": {"median_free_path_nm": 120, "median_speed_km_per_s": 2.3, "median_lifetime_ps": 46, "percent_of_heat_capacity_that_carries_half_the_heat": 1.1}, "frequency_below_which_heat_is_carried_cm-1": {"50%": 42, "90%": 72}, "percent_of_heat_by_frequency_cm-1": {"0 to 20": 15, "20 to 30": 17, "30 to 40": 15, "40 to 50": 16, "50 to 60": 17, "60 to 70": 8, "70 to 80": 3, "80 to 90": 2, "90 to 100": 2, "over 100": 4}, "percent_of_heat_by_branch": {"1": 36, "2": 30, "3": 25, "4": 2, "5": 2, "6": 1, "7 to 21": 5}, "modes_that_carry_the_most_heat": [{"branch": 3, "at": "q = (1/11, 0, 1/7)", "equivalent_wavevectors": 8, "frequency_cm-1": 30, "speed_km_per_s": 4.1, "lifetime_ps": 96, "percent_of_heat": 3.2}, {"branch": 3, "at": "q = (1/11, 0, 0)", "equivalent_wavevectors": 4, "frequency_cm-1": 20, "speed_km_per_s": 3.6, "lifetime_ps": 160, "percent_of_heat": 2.6}, {"branch": 1, "at": "q = (1/11, 0, 1/7)", "equivalent_wavevectors": 8, "frequency_cm-1": 13, "speed_km_per_s": 2.0, "lifetime_ps": 340, "percent_of_heat": 2.6}, {"branch": 2, "at": "q = (1/11, 0, 0)", "equivalent_wavevectors": 4, "frequency_cm-1": 15, "speed_km_per_s": 2.7, "lifetime_ps": 240, "percent_of_heat": 2.2}, {"branch": 3, "at": "q = (0, 0, 1/7)", "equivalent_wavevectors": 2, "frequency_cm-1": 17, "speed_km_per_s": 3.9, "lifetime_ps": 320, "percent_of_heat": 2.2}, {"branch": 1, "at": "q = (1/11, 0, 0)", "equivalent_wavevectors": 4, "frequency_cm-1": 14, "speed_km_per_s": 2.6, "lifetime_ps": 200, "percent_of_heat": 1.7}, {"branch": 2, "at": "q = (1/11, 0, 1/7)", "equivalent_wavevectors": 8, "frequency_cm-1": 21, "speed_km_per_s": 2.9, "lifetime_ps": 95, "percent_of_heat": 1.5}, {"branch": 2, "at": "q = (1/11, 1/11, 1/7)", "equivalent_wavevectors": 8, "frequency_cm-1": 20, "speed_km_per_s": 2.4, "lifetime_ps": 140, "percent_of_heat": 1.4}], "heat_capacity_weighted_anharmonic_linewidth_percent_of_frequency": 0.75, "cubic_forces_at_classical_thermal_displacements_percent_of_harmonic": 18, "four_phonon_percent_of_heat_carrying_phonons_scattering": 8, "tunnelling_percent_of_conductivity": 1}, "structure": {"cell": {"a": 5.573, "c": 10.901}, "sites": [["Zn", "2a", 0, 0, 0], ["Ga", "2b", 0, 0, 0.5], ["Al", "2c", 0, 0.5, 0.25], ["Se", "8g", 0.2385, 0.2542, 0.6327]], "relaxed_in": "r²SCAN", "starting_structure": "a calculated one, made by putting other elements into a structure from the Materials Project or the Crystallography Open Database and relaxing it with the learned potential PET-OMat"}, "ground_state": {"method": "r²SCAN", "program": "dft", "energy_above_hull_meV_per_atom": 2, "magnetic_order": "none"}, "notes_on_the_results": {"notes": ["The conductivity would be 9% higher without four-phonon scattering, and 1% lower in the relaxation-time approximation.", "Our own correction for the longest sound waves, which phono3py's mesh samples poorly, gives 10% of the conductivity.", "By the fitted force constants, the lowest optical mode at Γ is 84 cm⁻¹, moving the atoms mostly perpendicular to c, with 68% of its kinetic energy on Se and 23% on Zn; and the lowest mode of the waves that double the cell, at q = (1/2, 1/2, 0), is 53 cm⁻¹, with 61% of its kinetic energy on Se, 20% on Zn and 14% on Ga. A mode can be low because its atoms are heavy, so these shares needn't show which atom is held most loosely.", "A separate calculation of its harmonic spectrum, by frozen waves, found no imaginary mode at its own wavevectors."]}, "run_times": {"this_property": ["Drawing of randomly displaced supercells: 2 s on 4 vCPUs (AMD EPYC).", "r²SCAN single point, 40 runs: from 10 s (35 atoms, 12 k-points) to 21 s (35 atoms, 24 k-points) on 16 vCPUs (AMD EPYC), summing to 8.7 min.", "r²SCAN single point, 170 runs: from 14 s (21 atoms, 12 k-points) to 41 s (35 atoms, 9 k-points) on 4 vCPUs (AMD EPYC), summing to 79 min.", "r²SCAN DFPT permittivity and Born charges with their ground state (7 atoms, 5×5×5 k-mesh, further k-points of its own for the field's response): 24 s on 16 vCPUs (Intel Xeon).", "phono3py and FourPhonon, phonon Boltzmann transport with three-phonon scattering and randomly sampled four-phonon processes, after a fit of force constants to given forces (7 atoms, 1,694 three-phonon q-points): 5.3 min on 16 vCPUs (AMD EPYC).", "Together these used 9.1 vCPU-hours."]}}